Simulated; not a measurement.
{"formula": "Ag3PO4", "space_group": "P-43n", "property": "the gap, split-off energies, and Rashba and valley splittings of an insulator", "method": {"name": "a study of the band edges with spin–orbit coupling, starting from the crystal as relaxed in r²SCAN", "program": "dft", "settings": {"functional": "r2SCAN"}, "run_in": "r²SCAN with spin–orbit coupling", "as_run": ["The DFT code calculated the crystal again in r²SCAN with spin–orbit coupling, self-consistently and with no atom moved."], "in_general": "The DFT code finds the band edges self-consistently with spin–orbit coupling, on the ground state's structure. A Rashba or other linear coefficient is half the slope at which the spins' branches part, from where time reversal joins them. In r²SCAN, split-off energies lie typically 5% under the measurements in Carrier and Wei (arXiv:cond-mat/0403409). One giant Rashba splitting matches Sakano's photoemission (arXiv:1205.3005). The gaps are too narrow. The DFT code gives the levels and spins. Our own scripts take their differences and slopes, and take the crystal field out of a split-off energy by Hopfield's model."}, "notes": ["The DFT code calculated the crystal again in r²SCAN with spin–orbit coupling, self-consistently and with no atom moved."], "values": {"band_gap_with_spin–orbit_coupling_in_r²SCAN_in_eV": 0.58, "split-off_energy_of_the_valence_edge_in_r²SCAN_in_eV": null, "spin_splitting_at_the_valence_edge_in_r²SCAN_in_meV": 0, "linear_coefficient_of_the_valence_edge's_spin_splitting_in_r²SCAN_in_eV_Å": 0.01, "share_of_Rashba's_pattern_in_the_valence_edge's_spins_in_r²SCAN_in_%": 0, "share_of_the_valence_edge's_spins_on_one_axis_in_r²SCAN_in_%": null, "overall_share_of_the_valence_edge's_spins_on_one_axis_in_r²SCAN_in_%": null, "split-off_energy_of_the_conduction_edge_in_r²SCAN_in_eV": null, "spin_splitting_at_the_conduction_edge_in_r²SCAN_in_meV": 0, "linear_coefficient_of_the_conduction_edge's_spin_splitting_in_r²SCAN_in_eV_Å": 0, "share_of_Rashba's_pattern_in_the_conduction_edge's_spins_in_r²SCAN_in_%": 0, "share_of_the_conduction_edge's_spins_on_one_axis_in_r²SCAN_in_%": null, "overall_share_of_the_conduction_edge's_spins_on_one_axis_in_r²SCAN_in_%": null, "valley_splitting_of_the_valence_edge_in_r²SCAN_in_meV": 0}, "structure": {"cell": {"a": 6.019}, "sites": [["Ag", "6c", 0.25, 0.5, 0], ["P", "2a", 0, 0, 0], ["O", "8e", 0.1488, 0.1488, 0.1488]], "relaxed_in": "r²SCAN", "starting_structure": "a measured one from the Crystallography Open Database"}, "notes_on_the_results": {"notes": ["Band gap with the coupling: 0.58 eV, indirect, from M to Γ, against 0.59 eV without it.", "Without the coupling, neither edge is a threefold level that lies clear of the other bands, so no split-off energy is given.", "Spins at the valence edge: the band's two branches lie within 1 meV of each other. Near M they have no splitting that is linear in k, or one with a coefficient under 0.05 eV Å. The fit gives about 0.006, which is too small for this tool to resolve.", "Spins at the conduction edge: the band's two branches lie within 1 meV of each other. Near Γ they have no splitting that is linear in k, or one with a coefficient under 0.05 eV Å."]}, "run_times": {"this_calculation": ["r²SCAN+SOC single point with band energies (16 atoms, 5×5×5 k-mesh, with a search for the band edges over many further k-points): 43 s on 16 vCPUs (Intel Xeon)."]}}